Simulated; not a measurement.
{"formula": "Ca2AlTaO6", "space_group": "P2_1/c", "property": "relaxed structure and formation energy", "method": {"name": "r²SCAN", "program": "dft", "known_error": "On oxides and halides in our tests, it missed measured formation enthalpies by 0.07 eV per atom and volumes by 1% on average. Its competing phases and elements may have used one too. Put on one zero, their energies agreed within 0.13 meV per atom in nine of ten, but about one magnetic run in fifty ended in another state."}, "notes": ["A learned potential took the relaxation's first steps, and DFT finished it. No distortion of lower symmetry was looked for, except any that an order of spins or orbitals brings, so the crystal may be unstable against one.", "The values with spin–orbit coupling rest on a further run, with no atom moved. All the others leave it out.", "The hull is built from a list of measured and predicted phases of these elements, in the same method. Most of those were relaxed by a learned potential and then loosely by DFT, which in a few left the potential's cell as it was.", "In our tests the cohesive energies of 22 transition metals missed by 0.4 eV per atom on average, and a compound carries its elements' errors in proportion.", "A label such as O1 counts that element's sites, in the structure's order.", "The formation energy is relative to fcc Ca, fcc Al, bcc Ta and O₂ molecules.", "Our list of phases has no other structure of this formula, so none was compared.", "In a wide-gap oxide of Ti, V, Nb, Ta, Mo or W, the gap in r²SCAN is typically 0 to 15% below the measured edge of absorption, by our tests."], "structure": {"cell": {"a": 5.361, "b": 5.423, "c": 9.299, "beta": 125.07}, "sites": [["Ca", "4e", 0.2415, 0.0359, 0.749], ["Al", "2a", 0, 0, 0], ["Ta", "2d", 0.5, 0, 0.5], ["O", "4e", 0.1705, 0.2173, 0.4627], ["O", "4e", 0.2449, 0.709, 0.4621], ["O", "4e", 0.3172, 0.0163, 0.2452]], "relaxed_in": "r²SCAN", "before_relaxation": {"source": "a calculated one from the Open Quantum Materials Database", "space_group": "P2_1/c", "cell": {"a": 5.363, "b": 5.422, "c": 9.299, "beta": 125.05}, "sites": [["Ca", "4e", 0.2402, 0.0368, 0.7486], ["Al", "2a", 0, 0, 0], ["Ta", "2d", 0.5, 0, 0.5], ["O", "4e", 0.1678, 0.2178, 0.4607], ["O", "4e", 0.2423, 0.7085, 0.4599], ["O", "4e", 0.3206, 0.0173, 0.2447]]}}, "values": {"formation_energy_eV_per_atom": -3.365, "energy_above_hull_meV_per_atom": 0, "cohesive_energy_eV_per_atom": 6.64, "band_gap_eV": 4.77, "gap_is_direct": false, "least_direct_gap_eV": 4.85, "density_g_per_cm3": 5.76, "volume_Å3_per_atom": 11.06, "magnetic_order": "none", "formation_energy_with_spin_orbit_eV_per_atom": -3.363, "band_gap_with_spin_orbit_eV": 4.68, "least_direct_gap_with_spin_orbit_eV": 4.76, "dimensions_of_bonding": 3, "is_polar": false, "nearest_neighbours_Å": {"Al–O": 1.91, "Ta–O": 1.98, "Ca–O": 2.35}, "neighbours": {"Ca": "10 O (8 at 2.35 to 2.68 and 2 at 3.03 to 3.04 Å) [2 more O at 3.21 to 3.22 Å]", "Al": "6 O (4 at 1.91 and 2 at 1.92 Å) [AlO₆ octahedron]", "Ta": "6 O at 1.98 Å [TaO₆ octahedron]", "O1": "1 Al at 1.92 Å, 1 Ta at 1.98 Å (Al–O–Ta 156°) and 3 Ca (1 at 2.38, 1 at 2.60 and 1 at 2.65 Å)", "O2": "1 Al at 1.91 Å, 1 Ta at 1.98 Å (Al–O–Ta 156°) and 3 Ca (1 at 2.38, 1 at 2.59 and 1 at 2.68 Å)", "O3": "1 Al at 1.91 Å, 1 Ta at 1.98 Å (Al–O–Ta 156°) and 4 Ca (2 at 2.35 to 2.47 and 2 at 3.03 to 3.04 Å)"}, "shortest_distances_of_other_pairs_Å": {"Ca–Al": 3.15, "Ca–Ta": 3.16, "Ca–Ca": 3.76, "Al–Ta": 3.81}, "lowest_mixture_of_other_formulas": [{"formula": "Ca4Ta2O9", "space_group": "P2_1/c", "share_of_atoms": 0.75, "formation_energy_eV_per_atom": -3.342, "structure_is_from": "the Materials Project"}, {"formula": "Al2O3", "space_group": "R-3c", "share_of_atoms": 0.25, "formation_energy_eV_per_atom": -3.308, "structure_is_from": "the Materials Project"}], "energy_above_that_mixture_meV_per_atom": -31}, "notes_on_the_results": {"notes": ["Through its 10 O, Ca shares faces with 2 Ca, 2 Al and 2 Ta, edges with 4 Ca, 2 Al and 2 Ta, and corners with 8 Ca. Through its 6 O, Al shares faces with 4 Ca, edges with 4 Ca, and corners with 6 Ta. Through its 6 O, Ta shares faces with 4 Ca, edges with 4 Ca, and corners with 6 Al.", "The relaxed crystal is itself among the listed phases, one from OQMD.", "No moments survive from a start with parallel spins.", "The band gap is indirect, from a point near k = (0.4, 0.39, −0.4) to Γ. The least direct gap lies at Γ. Here k is in the reciprocal axes of the conventional cell."]}, "run_times": {"relaxation_and_ground_state": ["r²SCAN single point, 3 runs (20 atoms): from 8 s (36 k-points) to 43 s (200 k-points) on 4 vCPUs (Intel Xeon), summing to 73 s.", "r²SCAN relaxation (20 atoms, 36 k-points, 4 steps): 10 s on 4 vCPUs (Intel Xeon 6975P-C).", "r²SCAN single point with band energies, 2 runs (20 atoms, 36 k-points): 11 s (bands at 40 k-points) and 17 s (bands at 97 k-points) on 4 vCPUs (Intel Xeon 6975P-C).", "r²SCAN+SOC single point with band energies (20 atoms, 36 k-points, bands at 14 k-points): 31 s on 4 vCPUs (AMD EPYC 9R45).", "Together these used 9.5 vCPU-minutes."]}}